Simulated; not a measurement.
{"formula": "K2Pb3Br8", "space_group": "C2/m", "property": "band gap", "method": {"name": "HSE06, without phonons or spin–orbit coupling, but for the values that name the coupling", "program": "dft", "known_error": "In our tests on ten halides of Tl or Pb, HSE06 without spin–orbit coupling missed the measured gap by 0.3 eV on average, either way."}, "notes": ["HSE06's band edges were sought on its k-mesh, at points where the ground state's bands lie at or near their edges, and where its own levels pointed to a narrower gap. So a place that symmetry doesn't fix is usually taken from those bands, and is only rough.", "The change that spin–orbit coupling makes to the gap is from HSE06 made self-consistent with it.", "In our tests on five halides of Tl or Pb, HSE06's gap with the coupling was 0.4 to 1.0 eV narrower than the measured one.", "Coordinates of k are in the reciprocal axes of the conventional cell."], "values": {"band_gap_eV": 3.84, "gap_type": "indirect", "valence_top_at": "near k = (0, 0.5, 0)", "conduction_bottom_at": "zone-boundary point k = (1, 0, 0)", "least_direct_gap_eV": 3.98, "least_direct_gap_at": "zone-boundary point k = (1, 0, 0)", "band_gap_with_spin_orbit_eV": 3.35, "least_direct_gap_with_spin_orbit_eV": 3.47}, "structure": {"cell": {"a": 16.029, "b": 8.781, "c": 7.53, "beta": 108.56}, "sites": [["K", "4i", 0.2636, 0, 0.8378], ["Pb", "2a", 0, 0, 0], ["Pb", "4h", 0, 0.2603, 0.5], ["Br", "4i", 0.1145, 0, 0.4097], ["Br", "4i", 0.3818, 0, 0.557], ["Br", "8j", 0.115, 0.2363, 0.904]], "relaxed_in": "r²SCAN+rVV10", "starting_structure": "a calculated one from the Open Quantum Materials Database"}, "ground_state": {"method": "r²SCAN+rVV10", "program": "dft", "energy_above_hull_meV_per_atom": 51, "band_gap_eV": 3.37, "band_gap_with_spin_orbit_eV": 2.88, "magnetic_order": "none"}, "run_times": {"this_property": ["HSE06 single point with band energies, 2 runs (13 atoms): 12 s (12 k-points, bands at 5 k-points) and 12 s (9 k-points, bands at 2 k-points) on 16 vCPUs.", "HSE06+SOC single point with band energies (13 atoms, 9 k-points, bands at 2 k-points): 79 s on 16 vCPUs (Intel Xeon).", "Together these used 27 vCPU-minutes."]}}